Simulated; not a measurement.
{"formula": "BaScSe2F", "space_group": "P4/mmm", "property": "Seebeck coefficient against doping and temperature", "of": {"carriers": "holes"}, "method": {"name": "Boltzmann equation at a constant relaxation time, on HSE06's bands with spin–orbit coupling, as our own script fitted them to its levels and r²SCAN's", "program": "The DFT code and BoltzTraP2 26.3.1", "known_error": "In our only tests with gaps over 1 eV in r²SCAN, on three oxides and TiCoSb, whose gaps reach 2.2 eV, it fell short of all 14 measured coefficients, typically by a third."}, "notes": ["Each mass is that of one parabolic band with as many holes and the same conductivity or Seebeck coefficient.", "The values without an axis are for grains of all orientations side by side.", "While one sign of carrier conducts, the coefficient depends on how the relaxation time changes with energy, and not on its length. The second set of values has scattering in proportion to the density of states, which in doped crystals missed measurements by more, nearly always falling short, and sometimes had the wrong sign.", "Doping only moves the Fermi level in the static crystal's bands, which is crude at 10²¹ per cm³. Phonon drag and polarons are left out, and whether the crystal can be so doped or so heated isn't calculated.", "The remaining notes are on the crystal's structure and ground state.", "The gap in r²SCAN is typically 20 to 30% too narrow, by our tests."], "values": {"net_doping_per_cm3": [1e+18, 1e+19, 1e+20, 1e+21], "seebeck_coefficient_microvolt_per_K": {"300 K": [410, 219, 76, 42], "600 K": [512, 317, 150, 83], "900 K": [593, 397, 220, 120]}, "seebeck_coefficient_with_scattering_by_density_of_states_microvolt_per_K": {"300 K": [358, 170, 36, -4], "600 K": [444, 250, 78, -5], "900 K": [500, 304, 120, 6]}, "seebeck_coefficient_by_axis_microvolt_per_K": {"a": {"300 K": [410, 220, 77, 41], "600 K": [512, 318, 150, 81], "900 K": [592, 396, 219, 117]}, "c": {"300 K": [404, 213, 69, 56], "600 K": [507, 312, 152, 105], "900 K": [604, 409, 240, 148]}}, "conductivity_over_relaxation_time_1e18_per_ohm_m_s": {"300 K": [0.066, 0.65, 5.7, 38], "600 K": [0.059, 0.58, 5.3, 37], "900 K": [0.051, 0.51, 4.7, 35]}, "conductivity_over_relaxation_time_by_axis_1e18_per_ohm_m_s": {"a": {"300 K": [0.091, 0.89, 7.9, 52], "600 K": [0.082, 0.81, 7.4, 50], "900 K": [0.071, 0.71, 6.6, 47]}, "c": {"300 K": [0.016, 0.16, 1.3, 11], "600 K": [0.014, 0.13, 1.2, 10], "900 K": [0.012, 0.12, 1.1, 10]}}, "undoped_seebeck_coefficient_microvolt_per_K": {"900 K": -143}, "undoped_seebeck_coefficient_with_scattering_by_density_of_states_microvolt_per_K": {"900 K": -237}, "undoped_seebeck_coefficient_by_axis_microvolt_per_K": {"a": {"900 K": -162}, "c": {"900 K": 155}}, "undoped_conductivity_over_relaxation_time_1e18_per_ohm_m_s": {"900 K": 6.4e-05}, "undoped_conductivity_over_relaxation_time_by_axis_1e18_per_ohm_m_s": {"a": {"900 K": 9.1e-05}, "c": {"900 K": 1.2e-05}}, "undoped_carriers_of_each_sign_per_cm3": {"900 K": 540000000000000.0}, "fermi_level_below_the_valence_band_top_eV": {"300 K": [-0.06, 0.01, 0.13, 0.4], "600 K": [-0.18, -0.05, 0.11, 0.38], "900 K": [-0.32, -0.14, 0.06, 0.35]}, "conductivity_mass_in_electron_masses": {"300 K": [0.43, 0.43, 0.49, 0.74], "600 K": [0.48, 0.48, 0.53, 0.77], "900 K": [0.55, 0.55, 0.59, 0.81]}, "seebeck_mass_in_electron_masses": {"300 K": [0.52, 0.53, 0.57, 1.4], "600 K": [0.58, 0.58, 0.66, 1.5], "900 K": [0.72, 0.73, 0.82, 1.5]}, "highest_power_factor_over_relaxation_time_1e10_W_per_m_K2_s": {"300 K": 6.8, "600 K": 26, "900 K": 50}, "doping_at_that_power_factor_per_cm3": {"300 K": 1e+21, "600 K": 1e+21, "900 K": 1e+21}, "seebeck_coefficient_at_that_power_factor_microvolt_per_K": {"300 K": 42, "600 K": 83, "900 K": 120}, "with_a_coefficient_of_at_least_100_microvolt_per_K": {"highest_power_factor_over_relaxation_time_1e10_W_per_m_K2_s": {"300 K": 3.7, "600 K": 17}, "doping_at_that_power_factor_per_cm3": {"300 K": 4e+19, "600 K": 4e+20}, "seebeck_coefficient_at_that_power_factor_microvolt_per_K": {"300 K": 129, "600 K": 100}}, "gap_of_these_bands_eV": 1.8}, "structure": {"cell": {"a": 5.359, "c": 4.164}, "sites": [["Ba", "1a", 0, 0, 0], ["Sc", "1d", 0.5, 0.5, 0.5], ["Se", "2e", 0, 0.5, 0.5], ["F", "1c", 0.5, 0.5, 0]], "relaxed_in": "r²SCAN", "starting_structure": "a calculated one from the Alexandria database"}, "ground_state": {"method": "r²SCAN", "program": "dft", "energy_above_hull_meV_per_atom": 4, "magnetic_order": "none"}, "notes_on_the_results": {"notes": ["The bands are r²SCAN's, corrected by a fit to HSE06's own levels at 58 k-points. Near the edges the fit misses a point that is left out of it by about 3 meV, on average.", "The bands have a gap of 1.80 eV, against a gap of 1.29 eV in r²SCAN with spin–orbit coupling.", "Within 0.3 eV of their top, the valence bands have maxima at A (one valley), at Γ (one valley, 0.25 eV lower) and at Γ (one valley, 0.29 eV lower). Valleys with a barrier of under 15 meV between them count as one. Where two bands cross, the interpolation can make the crossing look like a valley.", "The sums count the calculated bands' states within 1.2 eV of the band edges, with BoltzTraP2's limit on the Fermi function's argument (fd._FD_XMAX) set to 60. For the second set, our script finds the mean squared velocity at each energy in bins of 0.005 meV, on up to eight randomly shifted k-meshes.", "BoltzTraP2 interpolated the bands from 144 k-points that symmetry leaves distinct, and misses further points near the edges by about 1 meV. As a check, the sums were repeated with those further points in the interpolation, with other random shifts. That changes the given tables of Seebeck coefficients and conductivities by 1% or less, with a coefficient's size taken as at least 86 μV/K and at most 500.", "The undoped values hang on the gap, and the coefficient above all on the assumption that electrons and holes have the same relaxation time. At 900 K they hold only for a perfect crystal, since a real one's defects can outnumber so few carriers. At 300 and 600 K so few carriers cross the gap that they aren't given.", "The highest power factor is sought among the dopings of 10¹⁷ to 10²¹ per cm³ that give the coefficient the carriers' own sign, and leave the Fermi level within 0.5 eV of the gap. At 300, 600 and 900 K it is still rising at one of those limits. At 300 and 600 K its coefficient is under 100 μV/K in size, so the carriers' own conduction of heat would leave a poor thermoelectric."]}, "run_times": {"this_property": ["r²SCAN+SOC single point with band energies, 3 runs (5 atoms, 72 k-points): from 13 s (bands at 12 k-points) to 25 s (bands at 42 k-points) on 4 vCPUs (Intel Xeon), summing to 53 s.", "r²SCAN+SOC single point with band energies, 2 runs (5 atoms, 72 k-points): 10 s (bands at 67 k-points) and 11 s (bands at 85 k-points) on 16 vCPUs (AMD EPYC).", "Gaussian-process model of a hybrid's correction to the bands, 3 runs: 1 s each on 4 vCPUs (AMD EPYC), summing to 3 s.", "HSE06+SOC single point with band energies, 2 runs (5 atoms, 54 k-points, light settings): 34 s (bands at 26 k-points) and 37 s (bands at 20 k-points) on 16 vCPUs.", "BoltzTraP2, band interpolation and Boltzmann transport, 2 runs (5 atoms, 8 bands): 16 s (144 irreducible k-points) and 18 s (180 irreducible k-points) on 4 vCPUs (AMD EPYC).", "BoltzTraP2, band interpolation and search for valleys (5 atoms, 8 bands, 144 irreducible k-points): 2 s on 4 vCPUs (AMD EPYC).", "Together these used 31 vCPU-minutes."]}}